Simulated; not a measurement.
{"material": "amorphous SiO₂/largely crystalline HfO₂ with an oxide layer of 50% Dy and 50% Pa", "family": "dipole layers between amorphous silica and largely crystalline hafnia", "design": {"dopant": "Dy", "codopant": "Pa", "share": 50}, "added_cations_1e14_per_cm2": {"Dy": 3.63, "Pa": 3.63}, "method": "Learned potentials made this structure. NEP89 quenched the two films, and PET-MAD relaxed them, and then, with every mass set to 25 u, melted the middle of the stack at 5000 K, held it at 3200 K for 4.5 ps, cooled it to 1400 K in 9 ps and then to 100 K, and relaxed it. r²SCAN in our DFT code at 500 eV (PAW, Γ point, dipole correction) then relaxed it for up to 12 steps, towards 0.12 eV/Å. Atoms tagged 0 stayed where the potentials put them, and those tagged 2 moved as one body. The undoped stacks' and crystalline oxides' values were calculated beforehand in our DFT code, with the same PAW files. A threshold shift is the vacuum step of a blank, which is the same stack with a layer of HfO₂, less this stack's. The learned potential is poor for open 4f shells, so it melted Y in place of Dy, and only the DFT relaxation tells the two apart. There Dy is trivalent, with its 4f electrons held in the core, so their levels are left out of the gap.", "check_against_measurements": "This method missed its check: for six elements, differences between mean shifts were 0.32 V off, where 0.25 was allowed and predicting no change gives 0.44. That supports a large change's direction, and not its size. The other quantities are unchecked. Measured with Dy alone, in other stacks: about −0.25 V from a 1 nm cap, of which an unknown share reached the interface (Van Elshocht et al., Journal of Vacuum Science and Technology B 27, 209, 2009). No measured shift was compared for Pa.", "limits": "There is no silicon channel, gate metal or fixed charge, and the layer was put at the interface by hand. The potentials have no explicit long-range electrostatics. PET-MAD's energies favour large dipoles more than r²SCAN's do, so it probably exaggerates differences between layers. The slab's free faces can set its gap. The melt's height is fixed by an assumed volume for each oxide, which the added thickness mostly repeats.", "note": "This is one small glass. Its step scatters from glass to glass by 0.6 to 1.2 V, depending on the layer, so only the mean of many is a prediction. A state's shares are as our DFT code divides it among the atoms, and another division would give other shares.", "caution": "Some of these results are doubtful; see the notes after them.", "zero_of_the_shifts": "The blank only adds HfO₂ to HfO₂, which should shift nothing, yet its vacuum step lies 0.26 ± 0.05 V from that of the stack with no layer, for an unknown cause. So the zero of these shifts is unsure by about that much, and those from the blank were mostly more negative than the measured ones. This layer's mean shift is negative from the blank and positive from the stack with no layer, so the calculation doesn't show which way it moves a threshold.", "threshold_shift_of_all_cells_V": {"mean": -0.192, "standard_error": 0.068, "cells": 128, "mean_from_the_stack_with_no_layer": 0.073}, "r2SCAN": {"vacuum_step_hafnia_less_silica_eV": -1.803, "slab_gap_eV": 2.715, "highest_filled_state_shares": {"Si": 0.04, "O": 0.95, "Hf": 0.0, "Dy": 0.01, "Pa": 0.0}, "lowest_empty_state_shares": {"Si": 0.0, "O": 0.11, "Hf": 0.01, "Dy": 0.0, "Pa": 0.88}, "threshold_shift_V": 0.295, "largest_force_left_eV_per_angstrom": 0.708, "dopants": {"Dy": {"effective_coordination_number": 5.56, "oxygen_bond_angstrom": 2.286, "share_of_its_oxygens_on_Si": 0.58, "share_of_its_oxygens_on_Hf": 0.37}, "Pa": {"effective_coordination_number": 5.35, "oxygen_bond_angstrom": 2.192, "share_of_its_oxygens_on_Si": 0.35, "share_of_its_oxygens_on_Hf": 0.61}}, "Si_O_Si_bridges": 41, "oxygens_on_one_Si": 14, "O_O_bonds": 0}, "structure_from_the_learned_potentials": {"cell_angstrom": [10.5, 10.5, 30.0], "elements": "Si O O O O O O Si O Si O O Si O Si Si O O O O O O O Si O Si Si Si O Si O O Si O Si O O O Si Si O O O O O O Si Si O O O O O O Si Si O O O O O Si Si O O O O Si O Si O Si O Hf Hf O Hf Hf Hf O O Hf Hf O O Hf Hf O Hf O O O O O O O Hf O Hf Hf O O O Hf O O O O O O Hf O O Hf O O O Hf O O O Hf O O O Hf O Hf O O O O O O O Hf Hf O Hf Hf O O O O O O O O O Dy Dy O Pa O O O Pa O O O Pa O Pa O O Dy Dy O", "tags": "000101010101000101100110101010011100000101101001111000110010110010111110122221212221221211212122211112212211221111111222222112211121212112212111111111111111111111111111", "positions_angstrom": [[4.192, 7.309, 6.59], [10.113, 2.678, 7.266], [5.676, 0.878, 5.468], [3.589, 2.39, 13.789], [7.445, 2.252, 6.973], [1.841, 8.611, 13.341], [2.158, 2.069, 6.744], [2.688, 8.622, 11.954], [2.629, 6.923, 6.362], [10.293, 1.095, 12.066], [1.363, 6.406, 8.69], [2.152, 5.698, 11.027], [7.486, 5.762, 8.924], [6.693, 7.176, 8.811], [5.198, 10.013, 6.287], [8.362, 0.315, 10.117], [8.448, 8.192, 6.723], [7.93, 5.437, 10.487], [8.437, 7.31, 12.369], [10.499, 6.681, 6.322], [5.989, 3.708, 5.6], [3.159, 2.686, 11.119], [1.91, 8.237, 10.594], [3.377, 1.341, 7.54], [8.484, 6.144, 14.712], [1.363, 6.176, 7.062], [9.159, 8.972, 16.255], [5.959, 2.256, 6.35], [3.497, 10.002, 11.982], [1.162, 3.162, 7.426], [6.44, 9.789, 7.308], [9.853, 5.083, 12.479], [1.25, 6.791, 10.215], [6.455, 4.712, 15.988], [8.837, 1.728, 7.57], [5.156, 6.067, 6.23], [8.263, 9.516, 9.126], [6.666, 4.734, 7.97], [5.213, 7.354, 9.428], [0.464, 4.704, 13.617], [4.788, 8.552, 5.684], [6.565, 2.705, 13.237], [4.694, 5.963, 10.198], [4.737, 2.256, 7.45], [7.111, 0.834, 11.064], [1.644, 3.34, 8.981], [6.424, 5.077, 6.376], [7.367, 1.422, 12.625], [7.024, 0.139, 13.492], [0.553, 0.818, 13.461], [8.973, 1.927, 12.688], [8.926, 6.031, 8.24], [8.643, 1.626, 9.178], [3.774, 10.405, 6.956], [3.011, 3.34, 12.592], [9.069, 6.111, 11.494], [4.245, 7.67, 8.187], [7.83, 5.786, 5.875], [5.338, 8.495, 10.519], [1.404, 4.589, 6.739], [1.454, 3.594, 12.919], [8.006, 7.512, 13.941], [8.938, 6.659, 6.73], [8.978, 0.225, 6.958], [9.545, 10.441, 11.179], [2.813, 1.052, 9.037], [10.214, 6.798, 10.6], [2.084, 2.15, 10.029], [0.809, 1.678, 10.918], [3.704, 5.871, 11.464], [3.75, 7.302, 12.307], [8.029, 9.513, 7.516], [6.065, 1.701, 19.112], [9.429, 1.368, 24.106], [4.181, 9.202, 23.005], [0.682, 7.763, 24.529], [5.93, 1.367, 24.106], [1.524, 0.438, 17.49], [9.429, 6.618, 24.105], [4.152, 9.357, 20.87], [2.431, 8.085, 22.712], [7.679, 9.205, 23.008], [2.431, 6.615, 24.102], [4.176, 4.38, 20.746], [0.677, 5.322, 24.471], [0.68, 3.951, 23.003], [9.434, 5.425, 20.423], [7.675, 5.324, 24.478], [2.488, 10.473, 20.335], [0.807, 9.429, 21.014], [7.681, 2.517, 24.532], [5.492, 6.849, 19.189], [5.93, 2.837, 22.716], [0.503, 5.356, 17.146], [7.681, 7.766, 24.532], [4.18, 7.763, 24.531], [7.679, 3.954, 23.006], [0.794, 0.862, 19.41], [7.455, 8.265, 18.857], [5.72, 0.095, 20.39], [7.544, 9.574, 20.775], [2.43, 2.835, 22.711], [4.178, 2.514, 24.53], [6.102, 5.439, 20.399], [7.675, 0.075, 24.48], [9.418, 0.116, 22.521], [7.383, 6.596, 17.48], [4.259, 9.181, 14.426], [0.683, 2.513, 24.53], [2.426, 0.111, 22.52], [2.218, 5.139, 20.243], [7.738, 9.229, 16.993], [1.05, 2.24, 16.546], [4.247, 2.677, 19.191], [7.84, 6.682, 20.312], [6.43, 7.685, 13.899], [9.406, 8.854, 19.081], [0.681, 9.201, 23.004], [9.429, 8.089, 22.717], [5.925, 0.114, 22.52], [0.677, 0.072, 24.473], [4.18, 3.952, 23.003], [2.427, 5.36, 22.519], [7.687, 4.076, 20.808], [2.869, 0.056, 16.086], [5.93, 6.615, 24.105], [5.924, 5.364, 22.519], [5.403, 6.015, 17.306], [8.712, 1.527, 19.674], [1.489, 5.77, 14.279], [4.181, 0.072, 24.476], [8.981, 4.586, 18.633], [5.931, 8.088, 22.717], [4.07, 1.466, 20.79], [9.418, 5.364, 22.52], [7.732, 2.884, 18.785], [9.64, 10.38, 20.297], [9.43, 2.839, 22.717], [2.43, 1.366, 24.103], [1.041, 7.46, 18.087], [4.18, 5.321, 24.475], [0.59, 6.507, 19.88], [5.887, 4.24, 18.738], [0.581, 4.179, 20.92], [8.323, 2.842, 16.784], [5.853, 9.51, 18.713], [1.988, 7.734, 16.285], [3.298, 0.887, 18.537], [4.008, 3.082, 17.018], [4.981, 9.869, 16.655], [9.739, 1.813, 15.3], [8.874, 8.698, 14.663], [8.812, 5.233, 16.51], [4.787, 7.682, 16.509], [1.933, 9.146, 18.595], [2.334, 3.55, 18.988], [3.185, 7.282, 14.805], [10.162, 3.948, 14.842], [3.971, 4.691, 12.561], [9.875, 7.605, 16.844], [5.426, 3.074, 15.093], [10.2, 10.282, 16.404], [2.169, 4.193, 16.867], [3.854, 5.327, 15.831], [5.729, 1.304, 15.811], [5.667, 9.194, 12.546], [2.647, 0.232, 13.97], [2.688, 6.023, 18.413]]}, "structure_after_r2SCAN": {"cell_angstrom": [10.5, 10.5, 30.0], "elements": "Si O O O O O O Si O Si O O Si O Si Si O O O O O O O Si O Si Si Si O Si O O Si O Si O O O Si Si O O O O O O Si Si O O O O O O Si Si O O O O O Si Si O O O O Si O Si O Si O Hf Hf O Hf Hf Hf O O Hf Hf O O Hf Hf O Hf O O O O O O O Hf O Hf Hf O O O Hf O O O O O O Hf O O Hf O O O Hf O O O Hf O O O Hf O Hf O O O O O O O Hf Hf O Hf Hf O O O O O O O O O Dy Dy O Pa O O O Pa O O O Pa O Pa O O Dy Dy O", "tags": "000101010101000101100110101010011100000101101001111000110010110010111110122221212221221211212122211112212211221111111222222112211121212112212111111111111111111111111111", "positions_angstrom": [[4.192, 7.309, 6.59], [10.113, 2.678, 7.266], [5.676, 0.878, 5.468], [3.577, 2.379, 13.753], [7.445, 2.252, 6.973], [1.648, 8.606, 13.296], [2.158, 2.069, 6.744], [2.54, 8.629, 11.935], [2.629, 6.923, 6.362], [10.319, 1.018, 11.994], [1.363, 6.406, 8.69], [2.096, 5.671, 11.01], [7.486, 5.762, 8.924], [6.693, 7.176, 8.811], [5.198, 10.013, 6.287], [8.366, 0.302, 10.093], [8.448, 8.192, 6.723], [7.854, 5.309, 10.443], [8.419, 7.158, 12.281], [10.499, 6.681, 6.322], [5.989, 3.708, 5.6], [3.144, 2.699, 11.114], [1.765, 8.234, 10.584], [3.377, 1.341, 7.54], [8.221, 5.885, 14.542], [1.363, 6.176, 7.062], [8.788, 8.654, 16.159], [5.959, 2.256, 6.35], [3.348, 10.014, 11.994], [1.162, 3.162, 7.426], [6.44, 9.789, 7.308], [9.698, 4.804, 12.36], [1.187, 6.753, 10.207], [6.071, 4.54, 15.683], [8.837, 1.728, 7.57], [5.156, 6.067, 6.23], [8.263, 9.516, 9.126], [6.666, 4.734, 7.97], [5.213, 7.354, 9.428], [0.274, 4.504, 13.538], [4.788, 8.552, 5.684], [6.554, 2.588, 13.213], [4.658, 5.986, 10.22], [4.737, 2.256, 7.45], [7.108, 0.788, 11.039], [1.644, 3.34, 8.981], [6.424, 5.077, 6.376], [7.376, 1.339, 12.579], [7.094, 0.07, 13.496], [0.543, 0.684, 13.396], [8.994, 1.833, 12.654], [8.926, 6.031, 8.24], [8.643, 1.626, 9.178], [3.774, 10.405, 6.956], [2.984, 3.34, 12.589], [9.007, 5.934, 11.429], [4.245, 7.67, 8.187], [7.83, 5.786, 5.875], [5.306, 8.498, 10.526], [1.404, 4.589, 6.739], [1.405, 3.473, 12.945], [7.799, 7.277, 13.773], [8.938, 6.659, 6.73], [8.978, 0.225, 6.958], [9.559, 10.384, 11.124], [2.813, 1.052, 9.037], [10.156, 6.641, 10.576], [2.093, 2.152, 10.014], [0.81, 1.656, 10.879], [3.637, 5.894, 11.46], [3.585, 7.327, 12.293], [8.029, 9.513, 7.516], [5.683, 1.2, 18.84], [9.042, 0.787, 23.858], [3.794, 8.62, 22.757], [0.295, 7.181, 24.281], [5.543, 0.785, 23.858], [1.163, 0.025, 17.264], [9.042, 6.036, 23.857], [3.777, 8.842, 20.646], [2.044, 7.504, 22.464], [7.292, 8.623, 22.76], [2.043, 6.033, 23.854], [3.805, 3.812, 20.487], [0.29, 4.741, 24.223], [0.293, 3.37, 22.755], [9.052, 4.82, 20.185], [7.288, 4.743, 24.23], [2.108, 9.931, 20.099], [0.427, 8.912, 20.773], [7.294, 1.935, 24.284], [5.088, 6.364, 19.038], [5.543, 2.256, 22.469], [0.062, 4.959, 17.088], [7.294, 7.184, 24.284], [3.792, 7.182, 24.283], [7.292, 3.373, 22.758], [0.463, 0.384, 19.188], [7.098, 7.78, 18.705], [5.32, -0.382, 20.188], [7.222, 9.082, 20.533], [2.043, 2.253, 22.463], [3.791, 1.932, 24.282], [5.73, 4.907, 20.159], [7.288, -0.506, 24.233], [9.031, -0.466, 22.273], [6.998, 6.194, 17.315], [4.12, 8.999, 14.356], [0.296, 1.932, 24.282], [2.039, -0.471, 22.272], [1.824, 4.56, 20.032], [7.392, 8.876, 16.939], [0.908, 1.754, 16.193], [3.875, 2.226, 18.874], [7.48, 6.119, 20.096], [6.239, 7.45, 13.642], [9.15, 8.267, 18.914], [0.294, 8.62, 22.756], [9.042, 7.508, 22.469], [5.538, -0.467, 22.272], [0.29, -0.509, 24.225], [3.793, 3.371, 22.756], [2.04, 4.779, 22.271], [7.303, 3.485, 20.55], [2.333, -0.849, 15.889], [5.543, 6.033, 23.857], [5.537, 4.782, 22.271], [4.963, 5.672, 17.114], [8.381, 0.991, 19.279], [1.141, 5.7, 14.156], [3.794, -0.51, 24.228], [8.549, 4.066, 18.354], [5.544, 7.506, 22.469], [3.651, 0.942, 20.457], [9.031, 4.783, 22.272], [7.338, 2.372, 18.508], [9.277, 9.883, 20.071], [9.043, 2.257, 22.469], [2.043, 0.784, 23.855], [0.508, 7.064, 18.054], [3.793, 4.74, 24.227], [0.192, 5.947, 19.769], [5.548, 3.774, 18.469], [0.184, 3.568, 20.666], [7.674, 2.433, 16.396], [5.471, 8.977, 18.602], [1.52, 7.139, 16.312], [3.039, 0.38, 18.123], [3.731, 2.826, 16.804], [4.498, 9.545, 16.703], [9.554, 1.455, 15.011], [8.588, 8.462, 14.565], [8.47, 4.93, 16.302], [4.374, 7.386, 16.416], [1.576, 8.688, 18.433], [1.952, 3.055, 18.674], [2.735, 7.305, 14.796], [9.981, 3.692, 14.768], [3.871, 4.723, 12.564], [9.43, 7.2, 16.661], [5.47, 2.666, 15.127], [9.815, 9.955, 16.327], [1.852, 3.975, 16.627], [3.401, 5.116, 15.735], [4.994, 0.779, 15.447], [5.534, 9.162, 12.57], [2.67, 0.232, 14.014], [2.303, 5.535, 18.289]]}, "notes_on_the_results": {"known_limit": "Where our DFT code holds a lanthanide's 4f shell in the core, it uses pslibrary's PAW files with an added f projector. That projector was set by agreement with VASP, so a repeat in VASP isn't wholly independent. "}, "run_times": ["melt and quench of 2 cells with the learned potential PET-MAD, 64 runs (168 atoms): 2,068 to 5,717 s each on 4 vCPUs (AMD EPYC, Intel Xeon).", "r²SCAN relaxation in our DFT code, 128 runs (168 atoms): 324 to 1,745 s each on 16 vCPUs (AMD EPYC, Intel Xeon).", "HSE06 single point in our DFT code, 4 runs (168 atoms): 558 to 1,203 s each on 16 vCPUs (AMD EPYC, Intel Xeon)."]}